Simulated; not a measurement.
{"formula": "Ba3MgTa2O9", "space_group": "P-3m1", "property": "relaxed structure and ground state", "method": {"name": "LDA", "program": "dft", "in_general": "The crystal is relaxed with density functional theory in a plane-wave PAW code, using LDA, the local density approximation, with spin. DFT starts from a learned potential's guess (PET-MAD or PET-OMat) where that lies near the starting structure, and from the starting structure too where the guess goes far. A few collinear magnetic orders are tried wherever a moment survives, and the relaxation keeps the starting symmetry unless such an order lowers it. All this is at 0 K, for perfectly ordered crystals, without zero-point energy, spin–orbit coupling, a Hubbard U or long-range dispersion forces.", "caveats": ["Its PAW files were made for PBE, and in tests two programs' LDA formation energies typically differed by 0.01 eV per atom, and by 0.02 in oxides."]}, "structure": {"cell": {"a": 5.695, "c": 7}, "sites": [["Ba", "1a", 0, 0, 0], ["Ba", "2d", "1/3", "2/3", 0.3374], ["Mg", "1b", 0, 0, 0.5], ["Ta", "2d", "1/3", "2/3", 0.823], ["O", "3e", 0.5, 0, 0], ["O", "6i", 0.1705, 0.8295, 0.6739]], "relaxed_in": "LDA", "starting_structure": "a measured one from the Crystallography Open Database", "before_relaxation": {"space_group": "P-3m1", "cell": {"a": 5.774, "c": 7.094}, "sites": [["Ba", "1a", 0, 0, 0], ["Ba", "2d", "1/3", "2/3", 0.335], ["Mg", "1b", 0, 0, 0.5], ["Ta", "2d", "1/3", "2/3", 0.8224], ["O", "3e", 0.5, 0, 0], ["O", "6i", 0.1708, 0.8292, 0.6748]]}}, "values": {"volume_Å3_per_atom": 13.11, "density_g_per_cm3": 7.96, "formation_energy_eV_per_atom": -3.392, "band_gap_eV": 3.36, "least_direct_gap_eV": 3.47, "magnetic_order": "none"}, "measured": ["Measured at an unlisted temperature: a = 5.774 Å and c = 7.094 Å (Lufaso, Chemistry of Materials, 2004; COD 4000400). The relaxed volume is 4.0% smaller. In the measured cell, the relaxed fractional coordinates put every atom within 0.02 Å of its measured place."], "notes_on_the_results": {"notes": ["Relaxed Ba₃MgTa₂O₉: space group P-3m1, 15 atoms in the primitive cell, 13.11 Å³ per atom, 7.96 g/cm³", "Neighbours: Ba1 has 12 O (6 at 2.84 and 6 at 2.85 Å) [BaO₁₂ cuboctahedron]. Ba2 has 12 O (9 at 2.85 and 3 at 2.88 Å) [BaO₁₂ cuboctahedron]. Mg has 6 O at 2.08 Å [MgO₆ octahedron]. Ta has 6 O (3 at 1.92 and 3 at 2.06 Å) [TaO₆ octahedron]. O1 has 2 Ta at 2.06 Å (180° apart) and 4 Ba (2 at 2.85 and 2 at 2.88 Å). O2 has 1 Ta at 1.92 Å, 1 Mg at 2.08 Å and 4 Ba (1 at 2.84 and 3 at 2.85 Å). The shortest Ba–Ta distance is 3.40 Å, Ba–Mg 3.48 Å, Mg–Ta 3.99 Å and Ba–Ba 4.00 Å.", "Formation energy: −3.392 eV per atom, from bcc Ba (space group Im-3m), hcp Mg (space group P6_3/mmc), bcc Ta (space group Im-3m) and O₂ molecules.", "Magnetism: no moments survive from a start with parallel spins.", "Band gap (LDA): 3.36 eV, indirect, from A to Γ. The least direct gap is 3.47 eV, at Γ."]}, "run_times": {"this_calculation": ["LDA single point, 2 runs (15 atoms): 5 s (243 k-points) and 8 s (4×4×4 k-mesh, spin-polarised) on 4 vCPUs (AMD EPYC).", "LDA relaxation (15 atoms, 4×4×4 k-mesh, 7 steps): 15 s on 4 vCPUs (AMD EPYC).", "LDA single point with band energies, 2 runs (15 atoms, 4×4×4 k-mesh): 3 s (bands at 6 k-points) and 6 s (bands at 39 k-points) on 4 vCPUs (AMD EPYC).", "Together these used 2.5 vCPU-minutes."]}}